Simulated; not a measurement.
{"formula": "RbPSe2S", "space_group": "Immm", "property": "refractive index and optical absorption", "method": {"name": "r²SCAN+rVV10 by independent particles, moved to HSE06's gap, without excitons, local fields, phonons or spin–orbit coupling", "program": "dft", "known_error": "In our tests on 54 crystals with direct gaps over 1.2 eV, it missed the refractive index measured below the gap by 3% on average, while Abbe numbers were about a quarter too high, and absorption near the edge was often only half the measured."}, "notes": ["Local fields, which are strong in a molecule or a molecular ion, would lower the index most along its bonds, and can halve the birefringence.", "The onsets share the error of HSE06's gap. In our tests on 150 semiconductors to which it gave 1 to 4 eV, HSE06 missed the measured gap by 0.3 eV on average, and was up to about 1 eV too narrow in ionic ones.", "Coordinates of k are in the reciprocal axes of the conventional cell.", "The remaining notes are on the crystal's structure and ground state.", "The gap in r²SCAN+rVV10 is typically 20 to 30% too narrow, by our tests."], "caution": "Some of these results are doubtful; see the notes after them.", "structure": {"cell": {"a": 7.191, "b": 8.583, "c": 9.417}, "sites": [["Rb", "4g", 0, 0.2641, 0], ["P", "4i", 0, 0, 0.3427], ["Se", "8m", 0.2539, 0, 0.2263], ["S", "4h", 0, 0.1819, 0.5]], "relaxed_in": "r²SCAN+rVV10", "starting_structure": "a calculated one, made by putting other elements into a structure from the Materials Project or the Crystallography Open Database and relaxing it with the learned potential PET-OMat"}, "values": {"refractive_index_at_long_wavelengths": 2.22, "electronic_permittivity": 4.93, "refractive_index_at_589_nm": 2.41, "refractive_index_at_589_nm_by_polarisation": {"along a": 2.67, "along b": 2.13, "along c": 2.41}, "birefringence_at_long_wavelengths": 0.361, "birefringence_at_589_nm": 0.538, "abbe_number": null, "onset_of_direct_absorption_at_1_per_μm_eV": 2.29, "onset_above_band_gap_eV": 0.29, "onset_of_direct_absorption_at_10_per_μm_eV": 2.99, "direct_absorption_at_589_nm_per_μm": 0.7, "efficiency_of_an_ideal_solar_cell_0.5_μm_thick_by_direct_absorption_percent": 16.8}, "ground_state": {"method": "r²SCAN+rVV10", "program": "dft", "energy_above_hull_meV_per_atom": 13, "magnetic_order": "none"}, "notes_on_the_results": {"notes": ["Every transition is moved up by 0.65 eV, which makes the least direct gap 2.02 eV, as in HSE06. The band gap in HSE06 is 2.00 eV, and without phonons nothing is absorbed between the two.", "The transition across r²SCAN+rVV10's least direct gap, at the zone-boundary point k = (0, 0.5, 0.5), is forbidden or nearly so: its Kane energy 2|p|²/m is under 0.01 eV. The first transition at that point whose mean Kane energy is 1 eV or more lies 1.01 eV higher.", "Some polarisation reaches 1 per μm at 2.04 eV, and at 2.74 eV all of them do, a spread of 0.70 eV. By axis, it is first reached at 2.04 eV along a, 2.53 eV along b and 2.74 eV along c. In between, the strongest absorption falls back to 1.5 per μm, at 2.24 eV.", "Up to 9 eV, the mean ε₂, smoothed by 0.1 eV, has peaks of 4.2 at 4.5 eV and 9.2 at 8.2 eV.", "Light of 589 nm lies above the direct gap, so the index there is the real part of a complex one, which we haven't tested and which can change fast with the wavelength. The mean index rises by 0.1950 from 656 to 486 nm, for an Abbe number of 7.2, which doesn't count, since the crystal absorbs at or near those wavelengths.", "Sunlight (AM1.5G) offers 14.6 mA/cm² above the band gap of 2.00 eV, of which a film 500 nm thick on a mirror, with no reflection at its front, absorbs 10.8. With only the radiative loss of a perfect absorber with that gap, a film's efficiency would be 16.8%."]}, "run_times": {"this_property": ["HSE06 single point with band energies (10 atoms, 4×4×4 k-mesh, bands at 2 k-points): 15 s on 16 vCPUs (AMD EPYC).", "r²SCAN+rVV10 single point with independent-particle optics (10 atoms, 72 k-points, 36-point k-mesh for the optics, 104 bands, k·p interpolation between the k-points): 59 s on 4 vCPUs (Intel Xeon).", "r²SCAN+rVV10 single point with independent-particle optics (10 atoms, 72 k-points, 1 k-point for the optics, 17 empty bands): 33 s on 4 vCPUs (Intel Xeon).", "Together these used 10 vCPU-minutes."]}}